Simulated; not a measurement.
{"formula": "TiV2Al4", "space_group": "I4/mmm", "property": "Bader charges", "method": {"name": "r²SCAN, with Bader's analysis of the density", "program": "our DFT code", "known_error": "In our tests on over 100 crystals, our DFT code's and VASP's mean charges of an element differed by 0.01 e in the median, and by about 0.3 e at most, in perchlorates, where our DFT code's match a calculation with all the electrons."}, "notes": ["A Bader charge is not an oxidation state: in a salt it's usually smaller, and in an alloy it also counts how the atoms share the space.", "Our own script averages the atoms' charges, and gives any maximum of the density on a bond between two like atoms of a non-metal or metalloid to those atoms.", "Electrons between the atoms, as in an electride, count as an atom's unless the density has a maximum there."], "values": {"mean_charges_e": {"Ti": 1.19, "V": 0.21, "Al": -0.4}, "mean_basin_volumes_Å3": {"Ti": 12.5, "V": 13.4, "Al": 16.6}}, "structure": {"cell": {"a": 6.459, "c": 5.072}, "sites": [["Ti", "2a", 0, 0, 0], ["V", "4d", 0, 0.5, 0.25], ["Al", "8h", 0.3004, 0.3004, 0]], "relaxed_in": "r²SCAN", "starting_structure": "a calculated one from the Alexandria database"}, "ground_state": {"method": "r²SCAN", "program": "our DFT code", "energy_above_hull_meV_per_atom": 48, "magnetic_order": "none"}, "run_times": {"this_property": ["Our DFT code, r²SCAN single point with Bader charges (7 atoms, 864 k-points): 17 s on 4 vCPUs (AMD EPYC)."]}}